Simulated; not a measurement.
{"series": "B on C's site in different crystals, at a charge of 0, as a scatterer of heat", "what_changes": "the host, in order of its own conductivity", "about": "These values are gathered from the members' own records, and the series may have further members that aren't given here. A pair of members is compared in the methods that have both. The methods disagree on it if two put it in opposite orders, each by more than any stated margin, and it's otherwise too close to tell if one is within that margin. Signs are counted likewise. A percentage is null where the mean size is within the margin. Agreement between methods doesn't show that they're right.", "quantities": [{"quantity": "the thermal resistivity that 1e20 defects per cm³ add at 300 K, in m K/kW", "methods_and_checks": ["Each value is from VASP's force constants in that method, our T-matrix for one defect, and phono3py's Boltzmann equation, with our own sum over the three lowest branches. HSE06 and PBEsol take part of their force constants from r²SCAN, so the three aren't independent. Scattering by free carriers is left out, and for dopants that give them the measured added resistivity is typically four times r²SCAN's. For other impurities r²SCAN's is typically off by a factor of 1.6, either way. Both missed our pass mark of 1.5. Defects nearly always lower the conductivity, so the tally of signs says little here."], "members": [{"member": "4H-SiC", "note": "It's rough in every method, for a reason that its own record gives. It's at 2a (0, 0, 0.1874).", "r²SCAN": 2.57, "HSE06": 3.79, "PBEsol": 2.05}, {"member": "diamond", "note": "It's rough in every method, for a reason that its own record gives.", "r²SCAN": 0.369, "HSE06": 0.352, "PBEsol": 0.393}], "agreement": {"all methods": {"on_each_member's_sign": {"agree": 2, "disagree": 0}, "on_each_pair's_order": {"agree": 1, "disagree": 0}}, "HSE06 against r²SCAN": {"on_each_member's_sign": {"agree": 2, "disagree": 0}, "on_each_pair's_order": {"agree": 1, "disagree": 0}, "mean_difference": 0.602, "mean_absolute_difference_as_percent_of_the_mean_size": 42.1, "mean_absolute_difference_in_changes_between_members_as_percent_of_their_mean_size": 56.2}, "PBEsol against r²SCAN": {"on_each_member's_sign": {"agree": 2, "disagree": 0}, "on_each_pair's_order": {"agree": 1, "disagree": 0}, "mean_difference": -0.248, "mean_absolute_difference_as_percent_of_the_mean_size": 18.5, "mean_absolute_difference_in_changes_between_members_as_percent_of_their_mean_size": 24.7}}}, {"quantity": "the fall in the conductivity, as a mean over directions, at 300 K with 1e20 defects per cm³, in per cent", "methods_and_checks": ["Each value is from VASP's force constants in that method, our T-matrix for one defect, and phono3py's Boltzmann equation, with our own sum over the three lowest branches. HSE06 and PBEsol take part of their force constants from r²SCAN, so the three aren't independent. Scattering by free carriers is left out, and for dopants that give them the measured added resistivity is typically four times r²SCAN's. For other impurities r²SCAN's is typically off by a factor of 1.6, either way. Both missed our pass mark of 1.5. Defects nearly always lower the conductivity, so the tally of signs says little here."], "members": [{"member": "4H-SiC", "note": "It's rough in every method, for a reason that its own record gives. It's at 2a (0, 0, 0.1874).", "r²SCAN": 51.4, "HSE06": 63.2, "PBEsol": 45.9}, {"member": "diamond", "note": "It's rough in every method, for a reason that its own record gives.", "r²SCAN": 45.4, "HSE06": 47.0, "PBEsol": 46.6}], "agreement": {"margin": 1.0, "all methods": {"on_each_member's_sign": {"agree": 2, "disagree": 0}, "on_each_pair's_order": {"agree": 0, "disagree": 0, "too_close_to_tell": 1}}, "HSE06 against r²SCAN": {"on_each_member's_sign": {"agree": 2, "disagree": 0}, "on_each_pair's_order": {"agree": 1, "disagree": 0}, "mean_difference": 6.7, "mean_absolute_difference_as_percent_of_the_mean_size": 13.8, "mean_absolute_difference_in_changes_between_members_as_percent_of_their_mean_size": 170.0}, "PBEsol against r²SCAN": {"on_each_member's_sign": {"agree": 2, "disagree": 0}, "on_each_pair's_order": {"agree": 0, "disagree": 0, "too_close_to_tell": 1}, "mean_difference": -2.15, "mean_absolute_difference_as_percent_of_the_mean_size": 6.9, "mean_absolute_difference_in_changes_between_members_as_percent_of_their_mean_size": 111.7}}}, {"quantity": "the guest's mean stiffness against being moved alone, as a change in per cent from that of the atom that it replaces", "methods_and_checks": ["Each value is from VASP's force constants in that method, our T-matrix for one defect, and phono3py's Boltzmann equation, with our own sum over the three lowest branches. HSE06 and PBEsol take part of their force constants from r²SCAN, so the three aren't independent. Scattering by free carriers is left out, and for dopants that give them the measured added resistivity is typically four times r²SCAN's. For other impurities r²SCAN's is typically off by a factor of 1.6, either way. Both missed our pass mark of 1.5."], "members": [{"member": "4H-SiC", "note": "It's rough in every method, for a reason that its own record gives. It's at 2a (0, 0, 0.1874).", "r²SCAN": -17.0, "HSE06": -20.0, "PBEsol": -11.0}, {"member": "diamond", "note": "It's rough in every method, for a reason that its own record gives.", "r²SCAN": -22.0, "HSE06": -25.0, "PBEsol": -21.0}], "agreement": {"margin": 2.0, "all methods": {"on_each_member's_sign": {"agree": 2, "disagree": 0}, "on_each_pair's_order": {"agree": 1, "disagree": 0}}, "HSE06 against r²SCAN": {"on_each_member's_sign": {"agree": 2, "disagree": 0}, "on_each_pair's_order": {"agree": 1, "disagree": 0}, "mean_difference": -3.0, "mean_absolute_difference_as_percent_of_the_mean_size": 15.4, "mean_absolute_difference_in_changes_between_members_as_percent_of_their_mean_size": 0.0}, "PBEsol against r²SCAN": {"on_each_member's_sign": {"agree": 2, "disagree": 0}, "on_each_pair's_order": {"agree": 1, "disagree": 0}, "mean_difference": 3.5, "mean_absolute_difference_as_percent_of_the_mean_size": 17.9, "mean_absolute_difference_in_changes_between_members_as_percent_of_their_mean_size": 100.0}}}]}